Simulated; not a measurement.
{"formula": "Ga4SnSb2Se", "space_group": "I-42m", "property": "point defect", "of": {"defect": "Se on Sb's site"}, "method": {"name": "r²SCAN+rVV10 supercell at one k-point, searched from several starting structures in PBEsol, corrected for its size, and set against HSE06's band edges", "program": "VASP 6.6.1, with our DFT code for the band edges and the permittivity, and pydefect 0.10.1 for the correction", "known_error": "This sort of defect wasn't checked systematically, but donors' levels deeper than 0.1 eV were 0.4 eV from measured ones on average, and anion vacancies' 0.6 eV; formation energies were 0.5 eV off for Schottky and Frenkel pairs, nearly all in halides, and a like calculation of neutral oxygen vacancies was 0.8 eV off."}, "notes": ["Charges from +1 to −1 were calculated, in a supercell of 48 atoms whose images lie 11.3 Å apart. There, at one mean-value k-point, away from Γ, VASP relaxed eleven defect structures with PBEsol, and then, with r²SCAN+rVV10, the best at each charge that the defect held. A relaxation stops, often at its first step in the second functional, once it is predicted to gain under 4 meV more in the first or 8 meV in the second, and that gain is counted. One that runs out of steps may have up to 50 meV left. The size correction (after Kumagai and Oba) uses a static permittivity of 16.0 to 17.5 by axis, from our DFT code's perturbation theory with r²SCAN. That functional gives this crystal a direct gap of only 0.35 eV, so the permittivity is a rough one, from a coarse k-mesh that avoids the points of high symmetry.", "The remaining notes are on the crystal's structure and ground state.", "The ground state's two gaps alone don't show whether spin–orbit coupling has inverted the bands.", "With spin–orbit coupling a gap in r²SCAN+rVV10 is usually too narrow, unless the bands are inverted, so it needn't be nearer the real one than the gap without."], "caution": "Some of these results are doubtful; see the notes after them.", "structure": {"cell": {"a": 6.032, "c": 12.081}, "sites": [["Ga", "8i", 0.2473, 0.2473, 0.3778], ["Sn", "2a", 0, 0, 0], ["Sb", "4d", 0, 0.5, 0.25], ["Se", "2b", 0, 0, 0.5]], "relaxed_in": "r²SCAN+rVV10", "starting_structure": "a calculated one from the Alexandria database"}, "values": {"host_band_gap_eV": 0.67, "stable_charges": [1, 0], "transition_levels": [{"charges": "+1/0", "above_valence_band_eV": 0.67, "below_conduction_band_eV": 0.0, "kind": "shallow donor"}], "formation_energy_with_fermi_level_at_valence_band_top_eV": {"+1": 0.17, "0": 0.83, "-1": 2.12}, "formation_energy_with_fermi_level_in_mid_gap_eV": 0.5, "growth_for_these_energies": {"favours_the_defect": "most", "chemical_potentials_from_elements_at_0_K_eV": {"Se": -1.35, "Sb": -0.41}, "in_equilibrium_with": ["the phases into which the crystal would decompose, in its place", "solid GaSb from the Materials Project", "solid GaSe from the Materials Project"]}}, "ground_state": {"method": "r²SCAN+rVV10", "program": "our DFT code", "energy_above_hull_meV_per_atom": 47, "magnetic_order": "none"}, "notes_on_the_results": {"notes": ["Aligned by the mean electrostatic potential, HSE06's valence-band top lies 0.12 eV below r²SCAN+rVV10's, and its conduction-band bottom 0.22 eV above r²SCAN+rVV10's, whose gap is 0.34 eV with the supercell's settings. These values leave out spin–orbit coupling, which narrows the ground state's gap by 0.12 eV. Unless it is said below, a deep level stays put while those edges move, so its depth changes by that edge's shift.", "The level (+1/0) is shallow: no deeper state of its electron was found by a search that began in PBEsol, and a hydrogen-like model with a calculated band mass of 0.061 free-electron masses binds it by under 0.01 eV. No negative state was found to be stable in the gap (though the crossing (+1/−1) lies only 0.30 eV inside the conduction band).", "At a charge of +1, it has 4 Ga at 2.60 Å, where Sb had 4 Ga at 2.63 Å.", "At a charge of −1 it or the atoms near it can rearrange, but the best such structure that was found misses being stable by 0.61 eV where it comes nearest: it has 4 Ga at 2.51 to 2.76 Å, where Sb had 4 Ga at 2.63 Å, and lies 0.6 Å off the site, and one Ga atom has moved 0.8 Å off its site.", "These energies put the crystal 47 meV per atom above its competing phases of other formulas, so it is taken as level with them, which narrows the chemical potentials' range or fixes them.", "At a charge of −1 the extra electrons spread widely from each of the search's usual starting structures that settled in PBEsol, whose conduction band lies too low. So four distorted starting structures were relaxed again at a k-point where that band lies 0.59 eV higher. The lowest structure that kept those electrons localised was relaxed in r²SCAN+rVV10 at the usual k-point, and kept them there too.", "With so narrow a gap in r²SCAN the bands are far from parabolic, so the band mass is rough, and so is a shallow level's depth. Only the nearest neighbours are listed, so longer bonds may be left out.", "The remaining notes are on the crystal's structure and ground state.", "In r²SCAN+rVV10, a gap as narrow as this crystal's is often half the real one, or less."]}, "run_times": {"this_property": ["Our DFT code, r²SCAN single point, 2 runs (8 atoms): 7 s (75 k-points) and 12 s (200 k-points) on 4 vCPUs (AMD EPYC).", "Our DFT code, r²SCAN single point with band energies, 4 runs (8 atoms, 5×5×5 k-mesh): from 6 s (bands at 4 k-points) to 19 s (bands at 70 k-points) on 4 vCPUs, summing to 44 s.", "Our DFT code, HSE06 single point with band energies (8 atoms, 75 k-points, bands at 2 k-points): 41 s on 16 vCPUs (AMD EPYC).", "Our DFT code, r²SCAN DFPT permittivity and Born charges with their ground state (8 atoms, 75 k-points): 9.6 min on 4 vCPUs (AMD EPYC 9R45).", "Our DFT code, r²SCAN DFPT Γ-point phonons with their ground state (8 atoms, 75 k-points): 12 min on 16 vCPUs (AMD EPYC).", "pydefect, finite-size charge corrections, 11 runs: 2 to 3 s each on 4 vCPUs, summing to 27 s.", "Its runs, timed or not, include those on the perfect crystal, and any on an element, but not those behind its hull of competing phases."]}}